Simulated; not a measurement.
{"material": "A free film of polar orthorhombic (Pca2₁) ZrO2 with (100) faces, 12 layers of cations thick, at its crystal's own lattice, bare", "series": ["A free film of polar orthorhombic (Pca2₁) ZrO2 with (100) faces, at its crystal's own lattice, bare. What changes is the thickness.", "A free film of a compound in the phase polar orthorhombic (Pca2₁) with (100) faces, 12 layers of cations thick, at its crystal's own lattice, bare. What changes is the compound.", "A free film of ZrO2 with faces that come from the fluorite cube's {100}, 12 layers of cations thick, at its crystal's own lattice, bare. What changes is the phase and its face."], "method": "Plane-wave PAW DFT in VASP 6.6.1, with static nuclei and a 600 eV cutoff, on a neutral periodic film of Zr24O48 with 14 Å of vacuum and a dipole correction. It was cut from the crystal's r²SCAN+rVV10 structure (indexed on a cell of 5.273, 5.062 and 5.085 Å at 90.0°, 90.0° and 90.0°), with a face of 5.062 × 5.085 Å at 90.0°. Energies are on a 2×2 k-mesh that is shifted off Γ. Levels are on a 2×2 one with Γ, which can miss a band's edge, and so are HSE06's energies, as differences from r²SCAN+rVV10's. One-shot HSE06 is HSE06's energy and levels on r²SCAN+rVV10's orbitals, without self-consistency. There is no vibrational energy, substrate or electrode. The learned potential PET-MAD, with an electrostatic term of ours, relaxed 157 arrangements of a face on 1 cut between the layers of cations, with the inside held, and then 10 whole films. It also relaxed 12 starts made from the forms that like films take at another thickness or strain, in a smaller cell or in a like compound. With steps from PET-MAD, r²SCAN+rVV10 relaxed 1 structure. No larger cell was searched, and no other phase unless this film or a like one fell into it. Every atom was free, with no symmetry. The other functionals' values are single points on that structure and on its crystal's. Quantum ESPRESSO's are from its version 7.5, on PseudoDojo's norm-conserving files at 90 Ry. By our own marks, a film keeps its phase if at most a twentieth of its middle layers' bonds break, as few are new, and as vectors they lie within 0.35 Å of the crystal's on average. A bond that moves by over 1.2 Å counts as broken.", "known_errors": ["r²SCAN+rVV10's bare surface energies, as means over Wulff shapes, against 17 measured on oxides, nearly all by calorimetry on powders: 28% off on average (our mark is 25%), and 7 are too large in size; the changes between them are 79% off (mark 50%), and 37 of 49 go the right way. This missed our marks. The measurements disagree too: monoclinic ZrO2 has 3.45 J/m² by its heat of solution (Radha et al., 2009), and 1.93 by that of adsorbing water (Drazin and Castro, 2015).", "r²SCAN+rVV10's shifts of the outer atoms, against 18 from diffraction on TiO2, Al2O3, MgO and ZnO: 64% off on average (our mark is 40%), and 12 are too large in size; 16 of 18 have the right sign. This missed our marks.", "The crystals' ionisation energies in HSE06, one-shot or self-consistent, against 9 from photoemission on oxides and GaN: 7% off on average (our mark is 10%), and 3 are too large in size; the changes between them are 71% off (mark 50%), and 24 of 27 go the right way. This missed our marks.", "A search with twice the effort, from another seed, found a lower form, by over 0.02 J/m², in 0 of 40 bare films that keep their phase. The largest gain was 0.00 J/m², or 0% of their mean surface energy.", "The records give the forms so found, but a film with no such start may have missed as much.", "In PBEsol, Quantum ESPRESSO's energies for each area differ from VASP's by 1.1% on average, in 82 of our bare films.", "On average over the 319 of our bare ZrO2 films that had both, one-shot HSE06 differs from self-consistent HSE06 by 0.2% in the energy for each area, +0.05 eV (+0.6%) in the ionisation energy and +0.12 eV (+2.4%) in the gap."], "thickness_at_the_crystal's_density_nm": 3.16, "r²SCAN+rVV10_phase": "Of the 70 bonds that its middle has as cut, it has broken 0, and it has made 0 new. As vectors they lie 0.01 Å from the crystal's. The coordination there is 6.7. So it keeps its phase.", "energies": {"about": "The film's energy over that of its crystal, for the area of its two faces, so it's their mean.", "surface_energy_J_per_m2": {"r²SCAN+rVV10": 1.774, "r²SCAN": 1.513, "PBEsol": 1.462, "LDA": 1.74, "one-shot HSE06": 1.38, "PBEsol in Quantum ESPRESSO": 1.478, "spread_as_percent_of_the_main_value": 22}, "the_compound's_usual_phase": "monoclinic (P2₁/c)", "the_film's_energy_over_that_phase's_crystal_meV_per_cation": {"r²SCAN+rVV10": 272.3, "r²SCAN": 252.5, "PBEsol": 248.0, "LDA": 273.0, "one-shot HSE06": 247.1}, "its_own_crystal's_part_of_that_meV_per_cation": {"r²SCAN+rVV10": 34.8, "r²SCAN": 50.0, "PBEsol": 52.3, "LDA": 40.1, "one-shot HSE06": 62.4}}, "r²SCAN+rVV10_stress": {"about": "The film's stress beyond its crystal's, as the mean of its two faces. It's positive where a face would shrink, and x is along the cell's first axis.", "surface_stress_N_per_m": {"xx": 0.86, "yy": 0.78, "xy": -5.45}}, "r²SCAN+rVV10_polarisation": {"cations'_mean_shift_against_the_anions_along_x_y_and_the_normal_A": {"in_the_crystal": [0.0, -0.289, 0.0], "in_the_film's_middle": [0.001, -0.284, 0.0]}, "about_that_shift": "The film's is the crystal's, plus the mean change in each middle cation's offset from the centre of the 8 anions that are its nearest in the unstrained crystal.", "that_shift_in_the_middle_along_the_crystal's_as_percent_of_it": 98}, "levels_eV": {"the_top's_vacuum_over_the_bottom's": {"r²SCAN+rVV10": 0.0, "r²SCAN": 0.0, "PBEsol": 0.0, "LDA": 0.0}, "about_the_edges": "Against the vacuum beside each face. The film's own edges are its last filled and first empty levels, wherever in the film they lie. The crystal's edges are those of the bulk, placed by the mean potential at the middle layers' cations, so they leave out surface states and confinement.", "the_film's_own_edges": {"r²SCAN+rVV10": {"top": {"ionisation_energy": 7.58, "electron_affinity": 3.57}, "bottom": {"ionisation_energy": 7.58, "electron_affinity": 3.57}, "gap": 4.01}, "one-shot HSE06": {"top": {"ionisation_energy": 8.34, "electron_affinity": 3.12}, "bottom": {"ionisation_energy": 8.34, "electron_affinity": 3.12}, "gap": 5.22}}, "the_crystal's_edges": {"r²SCAN+rVV10": {"top": {"ionisation_energy": 7.79, "electron_affinity": 3.41}, "bottom": {"ionisation_energy": 7.8, "electron_affinity": 3.41}, "gap": 4.38}, "one-shot HSE06": {"top": {"ionisation_energy": 8.54, "electron_affinity": 2.93}, "bottom": {"ionisation_energy": 8.54, "electron_affinity": 2.93}, "gap": 5.61}}}, "r²SCAN+rVV10_structure": {"about": "Coordinations are Hoppe's effective ones, with their weighted bond lengths. An anion's charge is Bader's, with its hydrogens'. A face's anions are those down to 1.2 Å under its outer layer of cations.", "space_group_within_0.05_A": "Pc", "its_cut_leaves_two_like_faces": true, "the_crystal": {"coordination": 6.8, "bond_A": 2.148, "bader_charge_e": 2.68, "anions": ["4 O on 3 cations at 2.12 Å, -1.33 e", "4 O on 4 cations at 2.19 Å, -1.35 e"]}, "layers_of_cations_from_the_top": {"coordination": [4.8, 6.1, 6.6, 6.7, 6.7, 6.7, 6.7, 6.7, 6.7, 6.6, 6.1, 4.8], "bond_A": [2.058, 2.123, 2.14, 2.144, 2.146, 2.147, 2.147, 2.146, 2.144, 2.14, 2.123, 2.058], "bader_charge_e": [2.6, 2.67, 2.68, 2.68, 2.68, 2.68, 2.68, 2.68, 2.68, 2.68, 2.67, 2.6]}, "spacings_between_them_A": [2.669, 2.655, 2.643, 2.639, 2.636, 2.637, 2.636, 2.639, 2.643, 2.655, 2.669], "their_changes_from_the_crystal's_percent": [1.2, 0.7, 0.3, 0.1, 0.0, 0.0, 0.0, 0.1, 0.3, 0.7, 1.2], "each_face's_anions_and_any_foreign_ones_inside": {"top": ["2 O on 2 cations at 2.02 Å, -1.27 e", "1 O on 3 cations at 2.09 Å, -1.32 e", "1 O on 4 cations at 2.24 Å, -1.35 e"], "bottom": ["2 O on 2 cations at 2.02 Å, -1.27 e", "1 O on 3 cations at 2.09 Å, -1.32 e", "1 O on 4 cations at 2.24 Å, -1.35 e"]}, "cell_A": [[5.062, 0.0, 0.0], [0.0, 5.085, 0.0], [0.0, 0.0, 45.1]], "fractional_positions": {"O": "0.4946 0.9976 0.8453; 0.0045 0.5272 0.8415; 0.9615 0.0633 0.8053; 0.4820 0.5015 0.8001; 0.4802 0.0038 0.7876; 0.9557 0.5780 0.7810; 0.0602 0.0930 0.7468; 0.5311 0.5031 0.7385; 0.5343 0.0042 0.7304; 0.0617 0.5992 0.7212; 0.9372 0.1043 0.6886; 0.4678 0.5036 0.6786; 0.4660 0.0039 0.6726; 0.9362 0.6075 0.6621; 0.0699 0.1096 0.6304; 0.5382 0.5033 0.6195; 0.5392 0.0034 0.6145; 0.0702 0.6111 0.6033; 0.9325 0.1119 0.5721; 0.4644 0.5030 0.5608; 0.4640 0.0030 0.5562; 0.9323 0.6124 0.5448; 0.0713 0.1126 0.5137; 0.5393 0.5028 0.5022; 0.5393 0.0029 0.4978; 0.0712 0.6126 0.4863; 0.9318 0.1124 0.4552; 0.4634 0.5029 0.4438; 0.4638 0.0028 0.4392; 0.9318 0.6117 0.4279; 0.0691 0.1108 0.3967; 0.5381 0.5031 0.3855; 0.5370 0.0031 0.3805; 0.0686 0.6094 0.3696; 0.9345 0.1072 0.3379; 0.4642 0.5036 0.3274; 0.4660 0.0032 0.3214; 0.9352 0.6038 0.3114; 0.0593 0.0985 0.2788; 0.5319 0.5036 0.2696; 0.5286 0.0026 0.2615; 0.0577 0.5923 0.2533; 0.9532 0.0771 0.2190; 0.4776 0.5030 0.2124; 0.4793 0.0007 0.1998; 0.9588 0.5624 0.1948; 0.0013 0.0260 0.1585; 0.4916 0.4965 0.1547", "Zr": "0.2586 0.2493 0.8245; 0.7434 0.7612 0.8212; 0.7402 0.2519 0.7667; 0.2633 0.7550 0.7607; 0.2670 0.2511 0.7082; 0.7366 0.7534 0.7014; 0.7359 0.2514 0.6497; 0.2683 0.7523 0.6427; 0.2684 0.2514 0.5912; 0.7351 0.7518 0.5841; 0.7348 0.2514 0.5328; 0.2686 0.7515 0.5257; 0.2682 0.2514 0.4743; 0.7346 0.7513 0.4672; 0.7342 0.2517 0.4159; 0.2676 0.7513 0.4088; 0.2667 0.2520 0.3573; 0.7345 0.7509 0.3503; 0.7345 0.2530 0.2986; 0.2649 0.7507 0.2918; 0.2606 0.2544 0.2393; 0.7376 0.7511 0.2333; 0.7405 0.2604 0.1788; 0.2558 0.7485 0.1755"}}, "run_times": ["a search of the faces with the learned potential PET-MAD, 2 runs (72 atoms): 138 to 278 s each on 16 vCPUs (AMD EPYC, Intel Xeon).", "relaxations with the learned potential PET-MAD (72 atoms): 99 s on 8 vCPUs (AMD EPYC).", "a film's PBEsol single point in Quantum ESPRESSO (72 atoms): 1,140 s on 32 vCPUs (AMD EPYC).", "a crystal's PBEsol single point in Quantum ESPRESSO (12 atoms): 46 s on 8 vCPUs (AMD EPYC)."]}